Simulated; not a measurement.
{"material": "amorphous HfSiO₄", "defect": "S in place of O", "method": "These results are calculated by density functional theory, in the hybrid HSE06 unless a key names another functional. The film is modelled by 6 periodic cells, with no surface, which were chosen from 8 for a low energy, a wide gap and few dangling bonds. First the learned potential PET-MAD-S 1.6 quenched them from the melt at about 70 K/ps, with springs to keep hot anions from pairing. r²SCAN then aged each by keeping whichever of over 100 local disturbances lowered it, and r²SCAN+rVV10 relaxed it to zero stress. Plain r²SCAN then relaxed its atoms once more. Each site is a random O atom of a cell. The film only relaxes about the defect, and isn't melted or annealed with it, so an impurity that was there during growth may be bonded otherwise. Our plane-wave PAW DFT code relaxed each charge at fixed volume and spin, first in r²SCAN (500 eV) from distorted starts and from the neighbouring charges' structures, and then in HSE06 (450 eV) from the best of those, at Γ. Spin–orbit coupling and zero-point motion are left out. Charged cells have Kumagai and Oba's correction, and vertical levels that of Gake et al., both in our own code, with the film's dielectric constants from perturbation theory in r²SCAN, at Γ in one to three of its cells.", "known_error": "In our tests, mostly on vacancies, H and main-group guests in oxides and nitrides, a site's thermodynamic level in HSE06 moved by 0.05 eV in VASP at the same structures (root mean square), by 0.2 in a cell four times as large, and by 0.2 with 60% more starts, which moved a mean of six sites by 0.1. Most hardly moved, and a few by 1 eV or more. Those starts moved HSE06's vertical levels by 0.4 eV, and formation energies in both HSE06 and r²SCAN by 0.2, apart from two sites in Si₃N₄. Where we compared them, HSE06's gaps of such cells lay from about 1.5 eV under measured ones (SiO₂ and AlN) to about 1 over (Nb₂O₅), so whether a level near an edge is in a real film's gap isn't settled.", "check_against_measurements": "In HSE06, eleven vertical levels in amorphous oxides were 0.9 eV from measured absorption, photoemission and detrapping energies (root mean square), which misses our bar of 0.6, though an absorption also has the attraction that these leave out. The error in a change was 1.2 eV, against 2.1 for predicting none. HSE06's thermodynamic levels in two silicate glasses failed against redox potentials in melts: under 80% of pairs were in order, and changes were worse than predicting none. A melt compensates each charge and these cells don't, and the errors follow the defect's charge, by about 1 eV for each unit.", "definitions": "A level is the Fermi level at which two relaxed charges are equal in energy, whatever barrier lies between them. A vertical level keeps the atoms of its first charge, and has no attraction between electron and hole. Each method's edges are its own highest filled and lowest empty levels of the same cell with nothing added. They can be tail states, and they and the film's own traps can lie on the miscoordinated atoms that a fast quench leaves. U is the level at which a charge gains an electron less that at which it loses one. It is given only at sites where every carrier is on or beside the defect, so its mean needn't be the difference of the mean levels. A carrier counts as spread if under about half of it lies in a sphere of 15 atoms' volume. So small a cell can't hold a shallow, hydrogen-like state. A state with no unpaired electron is spin-restricted. Each method has its own state of each charge, which is the lowest that it found, except that one with a spread carrier has to be 0.7 eV lower to count, and one with a carrier trapped elsewhere 0.5 eV. Charges that weren't tried can be lower, as the film itself can trap further carriers. A bond is any contact within 0.45 Å of the covalent radii's sum that no third atom bridges at over 80°. Formation energies have the Fermi level at the method's own valence edge, and exchange atoms with orthorhombic S₈ and O₂ molecules. They leave out what the glass itself gained, where undoing the defect shows a gain. An atom's spin or share is that in its Voronoi cell.", "charges_tried": ["+2", "+1", "0", "−1"], "site": "2 of 6", "place_angstrom": [1.95, -0.84, 8.53], "bonds_of_the_O_that_was_there_in_r2scan": "Hf at 2.06, Hf at 2.08, Hf at 2.09 Å", "the_host_cells_atoms_by_number_of_bonds_in_r2scan": {"Hf": {"5": 3, "6": 8, "7": 5, "8": 2}, "O": {"2": 35, "3": 32, "4": 5}, "Si": {"4": 18}}, "structure_before_relaxing_made_from_the_r2scan_host": {"lattice_angstrom": [[11.216, -0.168, -0.146], [-0.168, 11.274, -0.493], [-0.139, -0.49, 11.715]], "positions_angstrom": {"Hf1": [1.93, 1.25, 8.39], "Hf2": [2.91, 9.06, 1.54], "Hf3": [10.09, 8.39, 4.92], "Hf4": [0.16, 4.84, 1.02], "Hf5": [9.53, 5.81, 10.0], "Hf6": [2.87, 10.13, 9.76], "Hf7": [6.29, 4.38, 2.33], "Hf8": [3.73, 6.86, 9.02], "Hf9": [10.75, 9.46, 1.72], "Hf10": [5.75, 0.67, 1.84], "Hf11": [1.45, 8.65, 7.02], "Hf12": [9.83, 2.53, 3.53], "Hf13": [9.43, 9.12, 8.58], "Hf14": [6.83, 5.53, 8.17], "Hf15": [1.08, 7.36, 10.75], "Hf16": [6.08, 7.21, 0.32], "Hf17": [0.97, 0.13, 5.03], "Hf18": [6.47, 8.53, 9.3], "O19": [9.74, 5.62, 2.14], "O20": [7.27, 0.01, 6.18], "O21": [1.06, 9.47, 5.3], "O22": [1.35, 10.7, 2.19], "O23": [5.61, 6.73, 10.04], "O24": [9.31, 8.12, 2.23], "O25": [11.22, 6.27, -0.28], "O26": [7.49, 9.39, 7.6], "O27": [4.58, 8.04, 1.12], "O28": [2.6, 1.83, 1.89], "O29": [9.45, 2.21, 8.17], "O30": [4.78, 4.81, 3.42], "O31": [7.71, 4.03, 3.76], "O32": [6.89, 4.81, 6.34], "O33": [3.09, 2.79, 7.92], "O34": [0.94, 1.02, 6.74], "O35": [7.64, 3.45, 0.33], "O36": [2.51, 5.75, 4.5], "O37": [10.19, -0.3, 8.95], "O38": [7.93, 9.89, 9.94], "O39": [8.47, 1.25, 4.09], "O40": [7.17, 4.47, 9.86], "O41": [9.7, 3.88, 11.03], "O42": [3.83, 0.64, 9.33], "O43": [7.16, 6.43, 2.04], "O44": [5.62, 9.14, 5.75], "O45": [0.48, 1.97, 9.48], "O46": [6.55, 2.37, 5.43], "O47": [9.89, 2.95, 1.48], "O48": [4.76, 4.96, 8.35], "O49": [11.25, 4.01, 7.08], "O50": [0.69, 6.78, 6.68], "O51": [2.0, 0.77, -0.49], "O52": [8.05, 7.11, 8.97], "O53": [5.71, 2.35, 10.27], "O54": [11.26, 1.35, 3.76], "O55": [7.51, 0.28, 1.08], "O56": [3.42, 7.96, 6.87], "O57": [9.55, 10.2, 0.39], "O58": [0.28, 7.05, 3.86], "O59": [8.51, 6.8, -0.02], "O60": [8.97, 4.82, 8.13], "O61": [2.76, 0.8, 4.42], "O62": [4.92, 6.66, 5.15], "O63": [4.0, 4.26, 5.93], "O64": [10.4, 7.92, 9.88], "O65": [4.52, 8.95, 9.31], "O66": [2.79, 6.28, 10.58], "O67": [2.41, 8.95, 11.32], "O68": [0.91, 8.43, 1.08], "O69": [9.02, 3.35, 5.86], "O70": [3.8, 10.9, 1.83], "O71": [0.2, 5.91, 9.16], "O72": [5.77, 7.29, 7.58], "O73": [6.1, 0.27, 3.76], "O74": [1.98, 8.13, 9.0], "O75": [10.45, 9.96, 3.64], "O76": [1.57, 5.7, 2.08], "O77": [9.32, 1.36, 10.7], "O78": [4.89, 0.57, -0.14], "O79": [2.42, 5.34, 7.86], "O80": [9.3, 6.49, 4.73], "O81": [10.82, 4.25, 3.93], "O82": [3.54, 2.85, -0.38], "O83": [6.97, 9.04, -0.13], "O84": [8.25, 8.99, 5.14], "O85": [5.72, 2.57, 1.97], "O86": [-0.79, 8.85, 7.06], "O87": [5.74, 5.06, 0.31], "O88": [2.63, 7.98, 3.17], "O89": [1.11, 3.29, 0.37], "Si90": [7.08, 0.92, 4.85], "Si91": [2.23, 2.15, 0.32], "Si92": [10.29, 5.73, 3.76], "Si93": [9.19, 3.06, 0.0], "Si94": [7.47, 3.69, 5.36], "Si95": [4.91, 7.8, 6.26], "Si96": [8.21, -0.95, 0.35], "Si97": [8.7, 6.79, 1.59], "Si98": [3.6, 4.21, 7.48], "Si99": [6.42, 3.61, 10.97], "Si100": [4.05, 5.35, 4.75], "Si101": [7.13, 9.71, 6.02], "Si102": [10.17, 1.27, 9.29], "Si103": [1.81, 6.64, 3.36], "Si104": [4.61, 1.87, -1.09], "Si105": [2.7, 0.56, 2.85], "Si106": [0.77, 5.55, 7.69], "Si107": [9.69, 3.58, 7.34], "S108": [1.95, -0.84, 8.53]}}, "gap_in_hse06_ev": 6.01, "gap_in_r2scan_ev": 4.84, "levels": [{"charges": "+2/+1", "above_valence_edge_in_hse06_ev": 3.22, "below_conduction_edge_in_hse06_ev": 2.79, "above_valence_edge_in_r2scan_ev": 2.25}, {"charges": "+1/0", "above_valence_edge_in_hse06_ev": 1.6, "below_conduction_edge_in_hse06_ev": 4.41, "above_valence_edge_in_r2scan_ev": 0.84}, {"charges": "0/−1", "above_valence_edge_in_hse06_ev": 5.53, "below_conduction_edge_in_hse06_ev": 0.47, "above_valence_edge_in_r2scan_ev": 4.67, "notes_on_hse06": ["Here the spin changes on the atoms beside the S, and hardly on the S itself."]}, {"charges": "+2/0", "above_valence_edge_in_hse06_ev": 2.41, "below_conduction_edge_in_hse06_ev": 3.6, "above_valence_edge_in_r2scan_ev": 1.55}], "vertical_levels": [{"from_charge": "+1", "to_charge": "0", "above_valence_edge_in_hse06_ev": 3.27, "below_conduction_edge_in_hse06_ev": 2.74}, {"from_charge": "0", "to_charge": "+1", "above_valence_edge_in_hse06_ev": 0.17, "below_conduction_edge_in_hse06_ev": 5.84}, {"from_charge": "−1", "to_charge": "0", "above_valence_edge_in_hse06_ev": 4.01, "below_conduction_edge_in_hse06_ev": 2.0}], "u_by_charge_in_hse06_ev": {"+1": -1.62, "0": 3.93}, "states_in_hse06": [{"charge": "+2", "unpaired_electrons": 0, "carriers": "on or beside the defect", "lowest_of_the_charges_tried_at_fermi_levels": "below 2.41 eV", "formation_energy_in_r2scan_ev": 0.95, "correction_included_in_hse06_ev": 0.8, "bonds_of_the_added_S": "O at 1.72, Hf at 2.53 Å", "new_bonds_between_anions": ["O21–S108 at 1.72 Å"], "unpaired_electrons_tried_in_either_method": [0, 2], "starts": {"HSE06": 1, "r²SCAN": 16}, "largest_force_ev_per_angstrom": 0.027, "relaxed_positions_of_atoms_that_moved_over_0.15_angstrom": {"Hf1": [1.93, 1.49, 8.23], "Hf3": [9.66, 8.26, 4.79], "Hf8": [3.87, 6.78, 9.02], "Hf9": [10.81, 9.5, 1.86], "Hf11": [1.33, 8.45, 7.04], "Hf15": [0.97, 7.51, 10.72], "O21": [1.82, 9.91, 5.7], "O24": [9.34, 8.11, 2.49], "O33": [3.25, 2.79, 7.77], "O34": [0.74, 1.19, 6.72], "O42": [3.67, 0.68, 9.34], "O44": [5.4, 9.22, 5.97], "O50": [0.76, 6.63, 6.67], "O54": [11.15, 1.17, 3.63], "O56": [3.36, 7.69, 7.08], "O57": [9.49, 10.11, 0.57], "O58": [0.26, 6.94, 3.99], "O59": [8.58, 6.9, 0.08], "O61": [2.72, 0.95, 4.4], "O63": [4.09, 4.37, 5.89], "O66": [2.63, 6.46, 10.41], "O74": [1.55, 8.73, 8.99], "O75": [10.79, 9.71, 3.92], "O80": [9.22, 6.3, 4.73], "O84": [7.92, 8.94, 5.11], "O86": [-0.78, 8.81, 6.84], "O88": [2.47, 8.05, 3.2], "Si101": [6.94, 9.75, 6.09], "S108": [3.02, -0.62, 7.34]}}, {"charge": "+1", "unpaired_electrons": 1, "carriers": "on or beside the defect", "formation_energy_in_r2scan_ev": 3.2, "correction_included_in_hse06_ev": 0.25, "bonds_of_the_added_S": "Hf at 2.53, Hf at 2.64 Å", "atoms_with_most_spin": [{"atom": "S108", "spin": 0.77}], "other_minima": [{"uncorrected_energy_over_this_in_hse06_ev": 0.1, "unpaired_electrons": 1}], "unpaired_electrons_tried_in_either_method": [1], "starts": {"HSE06": 2, "r²SCAN": 16}, "largest_force_ev_per_angstrom": 0.014, "relaxed_positions_of_atoms_that_moved_over_0.15_angstrom": {"Hf1": [1.98, 1.43, 8.15], "Hf6": [2.9, 10.18, 9.92], "Hf8": [3.89, 6.79, 8.96], "Hf15": [1.01, 7.54, 10.7], "O21": [0.87, 9.46, 5.37], "O30": [4.87, 4.91, 3.36], "O33": [3.25, 2.8, 7.73], "O34": [0.7, 1.1, 6.72], "O42": [3.59, 0.74, 9.45], "O44": [5.54, 9.18, 5.87], "O45": [0.62, 1.86, 9.49], "O50": [0.82, 6.67, 6.57], "O51": [1.99, 0.69, -0.26], "O56": [3.41, 7.73, 7.05], "O63": [4.11, 4.35, 5.84], "O66": [2.65, 6.47, 10.33], "O67": [2.57, 8.89, 11.34], "O71": [0.21, 6.09, 9.05], "O74": [1.53, 8.89, 9.01], "O82": [3.48, 2.87, -0.22], "O86": [-0.84, 8.68, 7.07], "Si98": [3.69, 4.26, 7.38], "S108": [3.11, -0.64, 7.24]}}, {"charge": "0", "unpaired_electrons": 0, "lowest_of_the_charges_tried_at_fermi_levels": "above 2.41 eV and below 5.53 eV", "formation_energy_in_r2scan_ev": 4.04, "bonds_of_the_added_S": "Hf at 2.45, Hf at 2.49, Hf at 2.50 Å", "unpaired_electrons_tried_in_either_method": [0], "starts": {"HSE06": 2, "r²SCAN": 13}, "largest_force_ev_per_angstrom": 0.039, "relaxed_positions_of_atoms_that_moved_over_0.15_angstrom": {"Hf1": [1.83, 1.42, 8.37], "Hf6": [3.08, 10.29, 10.1], "Hf11": [1.39, 8.29, 6.93], "O21": [0.91, 9.39, 5.37], "O28": [2.71, 1.96, 2.21], "O33": [3.18, 2.75, 7.78], "O37": [9.93, -0.3, 8.83], "O42": [3.63, 0.85, 9.47], "O45": [0.35, 1.91, 9.54], "O49": [11.26, 3.79, 7.18], "O50": [0.57, 6.49, 6.66], "O51": [2.19, 0.77, -0.03], "O53": [5.65, 2.5, 10.23], "O61": [2.81, 0.58, 4.53], "O64": [10.38, 7.77, 9.82], "O67": [2.47, 8.81, 11.22], "O71": [0.2, 5.68, 9.24], "O74": [1.89, 7.68, 8.84], "O78": [4.99, 0.69, -0.19], "O82": [3.61, 2.96, -0.11], "O86": [-0.95, 8.62, 6.98], "O89": [1.14, 3.26, 0.54], "Si91": [2.34, 2.23, 0.63], "Si104": [4.58, 2.05, -1.03], "Si106": [0.77, 5.36, 7.77], "S108": [1.47, -0.98, 8.91]}}, {"charge": "−1", "unpaired_electrons": 1, "carriers": "on or beside the defect", "lowest_of_the_charges_tried_at_fermi_levels": "above 5.53 eV", "formation_energy_in_r2scan_ev": 8.71, "correction_included_in_hse06_ev": 0.09, "bonds_of_the_added_S": "Hf at 2.48, Hf at 2.51, Hf at 2.81 Å", "atoms_with_most_spin": [{"atom": "Hf6", "spin": 0.35, "from_the_added_atom_angstrom": 2.8, "bonds": "O at 2.04, O at 2.11, O at 2.12, O at 2.15, O at 2.26, O at 2.60, S at 2.81 Å"}, {"atom": "Hf1", "spin": 0.19, "from_the_added_atom_angstrom": 2.5, "bonds": "O at 1.97, O at 1.97, O at 1.99, O at 2.19, S at 2.51 Å"}], "unpaired_electrons_tried_in_either_method": [1], "starts": {"HSE06": 2, "r²SCAN": 13}, "largest_force_ev_per_angstrom": 0.047, "relaxed_positions_of_atoms_that_moved_over_0.15_angstrom": {"Hf1": [1.95, 1.27, 8.2], "O21": [0.82, 9.32, 5.21], "O28": [2.48, 1.92, 2.09], "O34": [0.64, 1.02, 6.76], "O42": [3.63, 0.86, 9.54], "O50": [0.75, 6.7, 6.57], "O51": [2.05, 0.74, -0.24], "O56": [3.43, 7.65, 6.9], "O74": [1.89, 8.33, 8.92], "O82": [3.57, 2.91, -0.06], "Si91": [2.21, 2.16, 0.48], "Si104": [4.55, 1.97, -0.92], "S108": [3.19, -0.76, 7.4]}}]}